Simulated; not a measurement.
{"material": "Hf0.75Zr0.25O2 with uncompensated vacancies on 3.12% of the O sites, stress-free", "wanted": "its permittivity, stiffness and piezoelectric constants", "series": ["Hf0.75Zr0.25O2 with n uncompensated anion vacancies, in a cell of 32 formula units, stress-free: the number n changes", "Fluorite oxides with 2 uncompensated anion vacancies, in a cell of 32 formula units, stress-free: the host changes"], "method": "Plane-wave PAW DFT in our DFT code, at 0 K, in a neutral periodic cell of 32 formula units, Hf24Zr8O62, with a smooth cutoff centred at 570 eV (510 in HSE06). Structures were searched with the learned potential PET-MAD, and relaxed on the forces of r²SCAN+rVV10. The cations are in one fixed quasi-random arrangement. Vacancies and guest anions are on the lowest sites that a search of each stress-free phase found. The search for the tetragonal phase leans against forms in which Hf and Zr lose their eighth bond, so such a form can lie lower. The cell's edges are relaxed and its angles held, but for the monoclinic one. Values in r²SCAN, PBEsol, LDA and HSE06 are each relaxed again in that functional, on its own lattice. Gaps are between the last filled and the first empty level on four k-points that include Γ, after a search for lower electronic states. Optical permittivities and Born charges are by perturbation theory, on k-points that our DFT code refines. The ions' harmonic response, the stiffness and the Berry phases are by finite differences on the k-point (¼, ¼, ¼), and in HSE06 on those four points.", "definitions": "Permittivities are relative and at fixed strain, stiffnesses are at fixed field, and piezoelectric constants are the proper ones. All are those of one domain, with no part from moving walls, hopping defects or a change of phase. Axes 1, 2 and 3 are x, y and z, which lie along or near each cell's a, b and c. In the polar phase a is the long axis, and c points along the polarisation as counted from the fluorite structure. The tetragonal phase has a cell like the fluorite's, and its fourfold axis is that of its largest shift, which is usually a. d33f is along c, with the plane across it clamped. A mean is a third of the trace. The effective polar frequency is that at which one vibration with all the Born charges' strength would give the ions' part of the permittivity. The shifts are means along axis 3, for a field or a strain along it, and linearity is tested only there. Coordinations are Hoppe's effective ones.", "known_errors": ["Mean errors of r²SCAN+rVV10 against measurements at room temperature, with marks that were set beforehand: monoclinic and polar fluorites' static permittivity, 17% on 4 values (mark 25%); bulk yttria-stabilised zirconia's static permittivity, 21% on 4 values (mark 20%) and 44% on 1 change with doping, which misses; doped tetragonal and cubic films' static permittivity, 41% on 6 values (mark 25%), which misses; yttria-stabilised zirconia's optical permittivity, 9% on 1 value (mark 10%).", "For HfO2 and its alloys alone, the sizes were off by these amounts: static permittivity −31 to +145% (8 values).", "For ZrO2 and its alloys alone, the sizes were off by these amounts: static permittivity −11 to +27% (6 values); optical permittivity +9% (1 value).", "Laboratories differ by up to about half on these permittivities. Stiffnesses, piezoelectric constants, strained films and uncompensated vacancies weren't checked against measurements.", "Against denser k-meshes, in one or two doped cells, the semilocal permittivities, stiffnesses and e33 moved by 0.2% at most, and the shears' e by under 2%, but the one k-point splits tetragonal HfO2's two equal principal values by up to 6%.", "In 16 polar cells VASP, along our DFT code's patterns of shifts, differed on average by 2.9% in the ions' part of ε33, 3.7% in e33 and 0.6% in C33.", "In 3 doped hafnias, the standard deviation between two or three quasi-random arrangements was 0 to 2% in the monoclinic phase's mean static permittivity, 1 to 5% in the polar one's, 18 to 39% in the tetragonal one's and 7 to 43% in e33.", "In 5 doped zirconias, the standard deviation between two or three quasi-random arrangements was 0 to 1% in the monoclinic phase's mean static permittivity, 1 to 10% in the polar one's, 2 to 7% in the tetragonal one's and 3 to 32% in e33."], "doubts": ["Some of these results are doubtful; see the notes after them."], "phases": {"polar orthorhombic (Pca2₁)": {"mean_static_permittivity": {"r²SCAN+rVV10": 22.1, "r²SCAN": 22.8, "PBEsol": 23.4, "LDA": 22.2, "HSE06": 21.8}, "static_permittivity_11_22_33": {"r²SCAN+rVV10": [19.5, 23.8, 23.0], "r²SCAN": [20.0, 24.6, 23.7], "PBEsol": [20.8, 25.6, 23.8], "LDA": [19.8, 24.3, 22.4], "HSE06": [19.1, 23.4, 22.9]}, "mean_optical_permittivity": {"r²SCAN+rVV10": 5.2, "r²SCAN": 5.18, "PBEsol": 5.71, "LDA": 5.75, "HSE06": 4.82}, "e33_C_per_m2": {"r²SCAN+rVV10": -1.8, "r²SCAN": -1.63, "PBEsol": -1.71, "LDA": -1.9, "HSE06": -1.58}, "e31_C_per_m2": {"r²SCAN+rVV10": -1.47, "r²SCAN": -1.69, "PBEsol": -1.4, "LDA": -1.16, "HSE06": -1.72}, "e32_C_per_m2": {"r²SCAN+rVV10": -1.52, "r²SCAN": -1.5, "PBEsol": -1.46, "LDA": -1.43, "HSE06": -1.44}, "e15_C_per_m2": {"r²SCAN+rVV10": -0.21, "r²SCAN": -0.26, "PBEsol": -0.21, "LDA": -0.15, "HSE06": -0.27}, "e24_C_per_m2": {"r²SCAN+rVV10": 0.64, "r²SCAN": 0.64, "PBEsol": 0.69, "LDA": 0.71, "HSE06": 0.56}, "d33_pm_per_V": {"r²SCAN+rVV10": -3.6, "r²SCAN": -2.9, "PBEsol": -3.6, "LDA": -4.4, "HSE06": -2.7}, "d31_pm_per_V": {"r²SCAN+rVV10": -1.9, "r²SCAN": -3.0, "PBEsol": -1.8, "LDA": -0.7, "HSE06": -3.3}, "d32_pm_per_V": {"r²SCAN+rVV10": -1.9, "r²SCAN": -1.8, "PBEsol": -2.0, "LDA": -1.9, "HSE06": -1.5}, "d15_pm_per_V": {"r²SCAN+rVV10": -2.2, "r²SCAN": -2.9, "PBEsol": -2.3, "LDA": -1.5, "HSE06": -3.0}, "d24_pm_per_V": {"r²SCAN+rVV10": 6.8, "r²SCAN": 6.9, "PBEsol": 7.9, "LDA": 7.7, "HSE06": 5.8}, "d33f_pm_per_V": {"r²SCAN+rVV10": -4.92, "r²SCAN": -4.38, "PBEsol": -4.91, "LDA": -5.35, "HSE06": -4.15}, "C11_C22_C33_GPa": {"r²SCAN+rVV10": [392, 395, 365], "r²SCAN": [373, 395, 372], "PBEsol": [377, 377, 349], "LDA": [410, 395, 356], "HSE06": [369, 403, 382]}, "C23_C13_C12_GPa": {"r²SCAN+rVV10": [126, 115, 155], "r²SCAN": [126, 108, 146], "PBEsol": [123, 115, 152], "LDA": [131, 130, 171], "HSE06": [127, 105, 143]}, "C44_C55_C66_GPa": {"r²SCAN+rVV10": [95, 95, 137], "r²SCAN": [93, 89, 131], "PBEsol": [88, 90, 129], "LDA": [93, 99, 140], "HSE06": [96, 88, 131]}, "Hill_bulk_and_shear_moduli_GPa": {"r²SCAN+rVV10": [216, 114], "r²SCAN": [210, 112], "PBEsol": [209, 107], "LDA": [224, 113], "HSE06": [211, 113]}, "gap_eV": {"r²SCAN+rVV10": 1.59, "r²SCAN": 1.58, "PBEsol": 1.26, "LDA": 1.23, "HSE06": 2.21}, "lattice_constants_A": {"r²SCAN+rVV10": [5.24, 5.029, 5.035], "r²SCAN": [5.255, 5.041, 5.052], "PBEsol": [5.234, 5.026, 5.03], "LDA": [5.19, 4.987, 4.985], "HSE06": [5.249, 5.04, 5.052]}, "what_explains_them_in_r²SCAN+rVV10": {"volume_per_cation_site_A3": 33.17, "density_g_per_cm3": 9.394, "by_element": {"Hf": {"coordination": 6.7, "bond_A": 2.129, "bader_charge_e": 2.69, "mean_born_charge_e": 5.25, "shift_against_O_pm_per_MV_per_cm": 0.72, "shift_against_O_pm_per_percent_of_strain": -1.28}, "Zr": {"coordination": 6.2, "bond_A": 2.142, "bader_charge_e": 2.49, "mean_born_charge_e": 4.92, "shift_against_O_pm_per_MV_per_cm": 0.77, "shift_against_O_pm_per_percent_of_strain": -1.22}, "O": {"coordination": 3.4, "bond_A": 2.131, "bader_charge_e": -1.36, "mean_born_charge_e": -2.67}}, "largest_shear_stress_that_the_held_shape_leaves_GPa": 0.3, "anions'_mean_polar_shift_A": 0.3, "vacancies'_and_guest_anions'_sites": [{"what": "anion vacancy", "bonded_sites": ["Hf", "Hf", "Zr", "Zr"], "nearest_vacancy_A": 5.6}, {"what": "anion vacancy", "bonded_sites": ["Hf", "Zr", "Zr", "Zr"], "nearest_vacancy_A": 5.6}], "effective_polar_frequency_per_cm": 314, "ions'_part_of_the_permittivity_33": {"linear": 18.0, "between fields of ±1 MV/cm": 18.0}, "with_the_ions_clamped": {"e33_C_per_m2": 0.63, "C33_GPa": 430}, "ions'_part_of_e33_C_per_m2": {"linear": -2.43, "between strains of ±0.5%": -2.43}}}, "tetragonal (P4₂/nmc)": {"mean_static_permittivity": {"r²SCAN+rVV10": 69.4, "r²SCAN": 98.7, "PBEsol": 74.9, "LDA": 52.2, "HSE06": 71.8}, "static_permittivity's_principal_values": {"r²SCAN+rVV10": [17.6, 93.8, 96.8], "r²SCAN": [17.9, 137.9, 140.5], "PBEsol": [18.9, 101.6, 104.2], "LDA": [19.1, 68.1, 69.6], "HSE06": [17.8, 95.7, 101.8]}, "mean_optical_permittivity": {"r²SCAN+rVV10": 5.24, "r²SCAN": 5.2, "PBEsol": 5.75, "LDA": 5.84, "HSE06": 4.89}, "Hill_bulk_and_shear_moduli_GPa": {"r²SCAN+rVV10": [202, 69]}, "gap_eV": {"r²SCAN+rVV10": 1.18, "r²SCAN": 1.21, "PBEsol": 0.92, "LDA": 0.84, "HSE06": 1.75}, "lattice_constants_A": {"r²SCAN+rVV10": [5.17, 5.048, 5.054], "r²SCAN": [5.197, 5.06, 5.066], "PBEsol": [5.157, 5.044, 5.05], "LDA": [5.094, 5.003, 5.01], "HSE06": [5.179, 5.055, 5.061]}, "share_of_Hf_and_Zr_with_eight_bonds_of_those_that_vacancies_allow": {"r²SCAN+rVV10": 1.0, "r²SCAN": 1.0, "PBEsol": 1.0, "LDA": 1.0, "HSE06": 1.0}, "what_explains_them_in_r²SCAN+rVV10": {"volume_per_cation_site_A3": 32.97, "density_g_per_cm3": 9.451, "by_element": {"Hf": {"coordination": 6.6, "bond_A": 2.137, "bader_charge_e": 2.73, "mean_born_charge_e": 5.37, "shift_against_O_pm_per_MV_per_cm": 3.76}, "Zr": {"coordination": 6.2, "bond_A": 2.16, "bader_charge_e": 2.41, "mean_born_charge_e": 4.83, "shift_against_O_pm_per_MV_per_cm": 3.11}, "O": {"coordination": 3.3, "bond_A": 2.142, "bader_charge_e": -1.37, "mean_born_charge_e": -2.7}}, "largest_shear_stress_that_the_held_shape_leaves_GPa": 0.5, "anions'_mean_tetragonal_shift_along_a_b_c_A": [0.26, 0.01, 0.0], "vacancies'_and_guest_anions'_sites": [{"what": "anion vacancy", "bonded_sites": ["Hf", "Zr", "Zr", "Zr"], "nearest_vacancy_A": 2.6}, {"what": "anion vacancy", "bonded_sites": ["Hf", "Zr", "Zr", "Zr"], "nearest_vacancy_A": 2.6}], "effective_polar_frequency_per_cm": 162, "ions'_part_of_the_permittivity_33": {"linear": 89.9, "between fields of ±1 MV/cm": 89.2}}}, "monoclinic (P2₁/c)": {"mean_static_permittivity": {"r²SCAN+rVV10": 18.1, "r²SCAN": 18.4, "PBEsol": 19.1, "LDA": 18.3, "HSE06": 17.6}, "static_permittivity's_principal_values": {"r²SCAN+rVV10": [14.9, 18.7, 20.7], "r²SCAN": [15.2, 19.0, 21.0], "PBEsol": [15.7, 19.6, 22.0], "LDA": [15.0, 18.8, 21.2], "HSE06": [14.8, 18.0, 20.0]}, "mean_optical_permittivity": {"r²SCAN+rVV10": 5.04, "r²SCAN": 5.0, "PBEsol": 5.51, "LDA": 5.57, "HSE06": 4.65}, "Hill_bulk_and_shear_moduli_GPa": {"r²SCAN+rVV10": [174, 99]}, "gap_eV": {"r²SCAN+rVV10": 1.29, "r²SCAN": 1.25, "PBEsol": 0.92, "LDA": 0.86, "HSE06": 1.82}, "lattice_constants_A": {"r²SCAN+rVV10": [5.245, 5.091, 5.199], "r²SCAN": [5.287, 5.118, 5.194], "PBEsol": [5.256, 5.096, 5.189], "LDA": [5.198, 5.048, 5.156], "HSE06": [5.294, 5.128, 5.18]}, "what_explains_them_in_r²SCAN+rVV10": {"angles_deg": [90.0, 90.0, 99.0], "volume_per_cation_site_A3": 34.28, "density_g_per_cm3": 9.091, "by_element": {"Hf": {"coordination": 6.7, "bond_A": 2.127, "bader_charge_e": 2.71, "mean_born_charge_e": 5.24, "shift_against_O_pm_per_MV_per_cm": 0.5}, "Zr": {"coordination": 6.0, "bond_A": 2.135, "bader_charge_e": 2.39, "mean_born_charge_e": 4.66, "shift_against_O_pm_per_MV_per_cm": 0.51}, "O": {"coordination": 3.4, "bond_A": 2.129, "bader_charge_e": -1.36, "mean_born_charge_e": -2.63}}, "largest_shear_stress_that_the_held_shape_leaves_GPa": 0.2, "vacancies'_and_guest_anions'_sites": [{"what": "anion vacancy", "bonded_sites": ["Zr", "Zr", "Zr"], "nearest_vacancy_A": 2.5}, {"what": "anion vacancy", "bonded_sites": ["Hf", "Zr", "Zr", "Zr"], "nearest_vacancy_A": 2.5}], "effective_polar_frequency_per_cm": 351, "ions'_part_of_the_permittivity_33": {"linear": 13.6, "between fields of ±1 MV/cm": 13.6}}}}, "changes": {"from": "Hf0.75Zr0.25O2, stress-free", "the polar phase's mean static permittivity": {"r²SCAN+rVV10": 0.2, "r²SCAN": 0.2, "PBEsol": 0.2, "LDA": 0.3, "HSE06": 0.1, "methods_agree_on_the_sign": "too close to tell"}, "the polar phase's e33, in C/m²": {"r²SCAN+rVV10": -0.34, "r²SCAN": -0.31, "PBEsol": -0.32, "LDA": -0.36, "HSE06": -0.26, "methods_agree_on_the_sign": "yes"}, "the polar phase's d33 with its plane clamped, in pm/V": {"r²SCAN+rVV10": -1.28, "r²SCAN": -1.1, "PBEsol": -1.3, "LDA": -1.46, "HSE06": -0.94, "methods_agree_on_the_sign": "yes"}, "the tetragonal phase's mean static permittivity": {"r²SCAN+rVV10": 0.5, "r²SCAN": 2.4, "PBEsol": 2.0, "LDA": 1.6, "HSE06": 0.7, "methods_agree_on_the_sign": "too close to tell"}, "the monoclinic phase's mean static permittivity": {"r²SCAN+rVV10": 0.2, "r²SCAN": 0.2, "PBEsol": 0.3, "LDA": 0.3, "HSE06": 0.1, "methods_agree_on_the_sign": "too close to tell"}}, "r²SCAN+rVV10_structure_of_the_polar_phase": {"cell_A": [[10.48, 0.0, 0.0], [0.0, 10.057, 0.0], [0.0, 0.0, 10.071]], "fractional_positions": {"Hf": "0.9835 0.9915 0.0019; 0.9859 0.9894 0.5032; 0.0168 0.7583 0.2511; 0.9832 0.4912 0.5011; 0.0191 0.2568 0.7475; 0.7671 0.9904 0.2527; 0.7321 0.7605 0.0007; 0.7311 0.7541 0.4976; 0.7663 0.4911 0.2487; 0.7336 0.2586 0.5013; 0.4836 0.9920 0.0004; 0.5171 0.7591 0.7506; 0.5147 0.7586 0.2488; 0.4831 0.4918 0.0005; 0.4838 0.4898 0.4991; 0.5161 0.2601 0.7504; 0.5169 0.2586 0.2483; 0.2674 0.9908 0.7496; 0.2660 0.9910 0.2499; 0.2332 0.7602 0.0001; 0.2339 0.7586 0.4988; 0.2662 0.4906 0.2495; 0.2337 0.2581 0.9996; 0.2346 0.2593 0.4994", "Zr": "0.0130 0.7611 0.7493; 0.9833 0.4931 0.9989; 0.0167 0.2571 0.2504; 0.7669 0.9931 0.7479; 0.7637 0.4909 0.7553; 0.7368 0.2597 0.9985; 0.4849 0.9915 0.4991; 0.2654 0.4930 0.7498", "O": "0.8673 0.8542 0.8697; 0.8688 0.8531 0.3830; 0.8820 0.8543 0.1266; 0.9349 0.5853 0.8159; 0.8193 0.5921 0.5682; 0.9351 0.5871 0.3164; 0.8140 0.5915 0.0695; 0.8814 0.3535 0.6310; 0.8667 0.3549 0.3759; 0.8828 0.3533 0.1184; 0.9322 0.0972 0.8264; 0.8177 0.0858 0.5644; 0.9349 0.0864 0.3163; 0.8147 0.0867 0.0698; 0.6163 0.8974 0.8755; 0.6389 0.8897 0.6247; 0.6172 0.8929 0.3738; 0.6320 0.8962 0.1257; 0.6840 0.6642 0.8204; 0.5645 0.6589 0.5688; 0.6837 0.6595 0.3164; 0.5647 0.6626 0.0673; 0.6158 0.3963 0.8755; 0.6315 0.3946 0.6234; 0.6178 0.3938 0.3746; 0.6326 0.3964 0.1250; 0.6891 0.1694 0.8121; 0.5673 0.1595 0.5697; 0.6839 0.1598 0.3191; 0.5645 0.1627 0.0655; 0.3672 0.8552 0.8746; 0.3840 0.8545 0.6245; 0.3669 0.8539 0.3737; 0.3820 0.8550 0.1245; 0.4354 0.5895 0.8181; 0.3154 0.5884 0.5659; 0.4350 0.5879 0.3168; 0.3148 0.5895 0.0672; 0.3663 0.3557 0.8750; 0.3831 0.3538 0.6239; 0.3677 0.3539 0.3739; 0.3831 0.3551 0.1244; 0.4361 0.0890 0.8172; 0.3154 0.0888 0.5673; 0.4347 0.0885 0.3161; 0.3153 0.0889 0.0676; 0.1169 0.8976 0.8749; 0.1329 0.8953 0.6243; 0.1183 0.8948 0.3746; 0.1324 0.8963 0.1254; 0.1848 0.6624 0.8181; 0.0642 0.6633 0.5643; 0.1850 0.6612 0.3164; 0.0645 0.6657 0.0672; 0.1120 0.3904 0.8747; 0.1325 0.3962 0.6235; 0.1180 0.3960 0.3752; 0.1347 0.3944 0.1246; 0.1868 0.1606 0.8164; 0.0661 0.1620 0.5667; 0.1854 0.1610 0.3186; 0.0672 0.1594 0.0684"}}, "notes_on_the_results": {"doubts": ["The methods disagree widely on the tetragonal phase's mean static permittivity: from 52.2 to 98.7."]}, "run_times": ["one phase's search with PET-MAD, and its r²SCAN+rVV10 relaxations in our DFT code, 3 runs (96 atoms): 67 to 107 s each on 4 vCPUs (AMD EPYC).", "r²SCAN+rVV10 single points in our DFT code with a vacancy on each distinct site, and relaxations with steps from PET-MAD, 3 runs (95 atoms): 2,619 to 3,054 s each on 4 vCPUs (AMD EPYC).", "r²SCAN+rVV10 single points in our DFT code with a vacancy on each distinct site, and relaxations with steps from PET-MAD, 3 runs (94 atoms): 2,098 to 2,237 s each on 8 vCPUs (AMD EPYC).", "r²SCAN+rVV10 relaxations and responses to fields and strains, for 3 phases, in our DFT code (94 atoms): 249 s on one H200.", "the phases relaxed again in r²SCAN, in our DFT code, with steps from PET-MAD (94 atoms): 393 s on 8 vCPUs (AMD EPYC).", "r²SCAN relaxations and responses to fields and strains, for 3 phases, in our DFT code (94 atoms): 130 s on one H200.", "the phases relaxed again in PBEsol, in our DFT code, with steps from PET-MAD (94 atoms): 329 s on 8 vCPUs (AMD EPYC).", "PBEsol relaxations and responses to fields and strains, for 3 phases, in our DFT code (94 atoms): 121 s on one H200.", "the phases relaxed again in LDA, in our DFT code, with steps from PET-MAD (94 atoms): 254 s on 8 vCPUs (AMD EPYC).", "LDA relaxations and responses to fields and strains, for 3 phases, in our DFT code (94 atoms): 102 s on one H200.", "HSE06 relaxations and responses to fields and strains, for 3 phases, in our DFT code (94 atoms): 530 s on one H200."]}